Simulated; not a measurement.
{"material": "amorphous SiO₂/largely crystalline HfO₂ with an oxide layer of 75% B and 25% Lu", "family": "dipole layers between amorphous silica and largely crystalline hafnia", "design": {"dopant": "Lu", "codopant": "B", "share": 75}, "added_cations_1e14_per_cm2": {"B": 5.44, "Lu": 1.81}, "method": "Learned potentials made this structure. NEP89 quenched the two films, and PET-MAD relaxed them, and then, with every mass set to 25 u, melted the middle of the stack at 5000 K, held it at 3200 K for 4.5 ps, cooled it to 1400 K in 9 ps and then to 100 K, and relaxed it. r²SCAN at 500 eV (PAW, Γ point, dipole correction) then relaxed it for up to 12 steps, towards 0.12 eV/Å. Atoms tagged 0 stayed where the potentials put them, and those tagged 2 moved as one body. The undoped stacks' and crystalline oxides' values were calculated beforehand in the DFT code, with the same PAW files. A threshold shift is the vacuum step of a blank, which is the same stack with a layer of HfO₂, less this stack's.", "check_against_measurements": "This method missed its check: for six elements, differences between mean shifts were 0.32 V off, where 0.25 was allowed and predicting no change gives 0.44. That supports a large change's direction, and not its size. The other quantities are unchecked. No measured shift was compared for B. No measured shift was compared for Lu.", "limits": "There is no silicon channel, gate metal or fixed charge, and the layer was put at the interface by hand. The potentials have no explicit long-range electrostatics. PET-MAD's energies favour large dipoles more than r²SCAN's do, so it probably exaggerates differences between layers. The slab's free faces can set its gap. The melt's height is fixed by an assumed volume for each oxide, which the added thickness mostly repeats.", "note": "This is one small glass. Its step scatters from glass to glass by 0.6 to 1.2 V, depending on the layer, so only the mean of many is a prediction. A state's shares are as the DFT code divides it among the atoms, and another division would give other shares.", "zero_of_the_shifts": "The blank only adds HfO₂ to HfO₂, which should shift nothing, yet its vacuum step lies 0.26 ± 0.05 V from that of the stack with no layer, for an unknown cause. So the zero of these shifts is unsure by about that much, and those from the blank were mostly more negative than the measured ones. This layer's mean shift is negative from the blank and positive from the stack with no layer, so the calculation doesn't show which way it moves a threshold.", "threshold_shift_of_all_cells_V": {"mean": -0.133, "standard_error": 0.079, "cells": 128, "mean_from_the_stack_with_no_layer": 0.132}, "r2SCAN": {"vacuum_step_hafnia_less_silica_eV": -1.994, "slab_gap_eV": 4.127, "highest_filled_state_shares": {"Si": 0.02, "O": 0.93, "Hf": 0.01, "B": 0.0, "Lu": 0.04}, "lowest_empty_state_shares": {"Si": 0.0, "O": 0.39, "Hf": 0.61, "B": 0.0, "Lu": 0.0}, "threshold_shift_V": 0.753, "largest_force_left_eV_per_angstrom": 0.098, "dopants": {"B": {"effective_coordination_number": 2.96, "oxygen_bond_angstrom": 1.375, "share_of_its_oxygens_on_Si": 0.19, "share_of_its_oxygens_on_Hf": 0.62}, "Lu": {"effective_coordination_number": 4.17, "oxygen_bond_angstrom": 2.142, "share_of_its_oxygens_on_Si": 0.12, "share_of_its_oxygens_on_Hf": 0.75}}, "Si_O_Si_bridges": 44, "oxygens_on_one_Si": 8, "O_O_bonds": 0}, "structure_from_the_learned_potentials": {"cell_angstrom": [10.5, 10.5, 29.0], "elements": "Si Si O O O O Si Si O Si Si Si O O Si O O O O O Si Si Si O Si Si O O Si Si O Si O O O O O Si Si O O O O O O O O O O O Si O Si O O O Si O O O Si O O O O O O O O Si Si O O O O O Hf Hf Hf O O O Hf O O O O O Hf O Hf O Hf O O O O Hf O O Hf O Hf Hf Hf O O Hf Hf O Hf O O O O O Hf O O O O O Hf Hf Hf O Hf O Hf O O O O O O Hf O O O O O Hf O Hf B B O B O Lu B O B O O O O O B Lu O O O O", "tags": "11101110100010000010101010011111000100001110011001001010010111100110010111211111121212222121212112221222111211222212111221212112221111222222112111111111111111111111", "positions_angstrom": [[0.545, 1.478, 10.58], [8.188, 1.055, 9.353], [1.847, 5.632, 9.692], [2.651, 1.291, 7.361], [3.686, 7.973, 13.749], [7.666, 10.49, 12.049], [4.255, 8.119, 12.268], [8.625, 1.405, 6.251], [7.321, 8.206, 13.216], [2.862, 2.906, 7.291], [1.826, 6.92, 8.644], [10.411, 3.842, 6.201], [5.027, 6.702, 11.846], [6.499, 3.457, 7.524], [7.624, 4.631, 7.568], [4.256, 3.054, 6.37], [7.015, 5.874, 6.745], [8.949, 10.359, 5.829], [5.384, 9.271, 11.976], [7.37, 8.236, 5.703], [7.396, 1.053, 13.257], [3.783, 0.12, 7.398], [2.178, 4.034, 9.944], [3.461, 9.398, 6.367], [6.968, 9.025, 11.875], [7.291, 8.768, 8.909], [8.755, 1.414, 7.894], [9.373, 7.194, 14.314], [9.676, 3.106, 12.616], [7.74, 3.936, 10.417], [8.389, 2.296, 13.168], [5.861, 5.386, 12.33], [2.096, 7.242, 5.498], [6.136, 8.044, 8.019], [7.091, 1.838, 5.765], [2.445, 4.542, 13.864], [9.135, 4.276, 7.114], [0.604, 6.722, 5.985], [6.324, 7.329, 6.555], [3.176, 3.6, 8.75], [3.553, 2.182, 13.464], [0.296, 1.996, 12.117], [7.495, 2.366, 10.016], [7.843, 4.937, 9.132], [9.776, 2.42, 5.619], [7.417, 8.264, 10.475], [1.551, 8.399, 9.267], [1.421, 3.504, 6.784], [3.222, 7.095, 7.821], [9.08, 3.992, 11.362], [3.409, 7.758, 6.342], [8.639, 8.682, 7.95], [7.796, 6.927, 14.069], [4.869, 7.239, 5.834], [3.132, 8.648, 11.196], [10.0, 7.893, 5.72], [8.78, 8.806, 6.301], [1.709, 0.33, 10.418], [7.026, 10.352, 9.157], [6.404, 4.475, 11.126], [3.442, 3.745, 12.904], [4.876, 4.42, 13.157], [0.981, 2.895, 9.843], [5.224, 0.85, 7.174], [3.758, 9.966, 8.859], [10.306, 3.96, 13.818], [2.924, 3.838, 11.372], [0.204, 5.249, 5.364], [0.657, 6.54, 7.602], [2.568, 9.503, 9.943], [5.748, 2.313, 6.652], [9.628, 0.81, 10.111], [3.125, 0.914, 17.505], [6.012, 2.529, 20.007], [7.842, 2.507, 23.63], [9.88, 0.807, 15.481], [6.527, 6.06, 17.408], [4.781, 4.1, 19.556], [4.619, 7.967, 19.425], [5.885, 1.622, 13.161], [8.616, 9.475, 16.376], [2.592, 6.011, 23.624], [9.819, 7.722, 19.512], [10.284, 2.51, 23.573], [9.1, 2.796, 16.532], [7.844, 6.005, 23.625], [2.586, 9.51, 23.627], [10.238, 7.762, 21.616], [8.989, 7.759, 23.203], [0.872, 2.47, 19.991], [6.402, 9.506, 22.103], [2.975, 3.983, 16.64], [8.99, 0.756, 23.205], [1.011, 6.204, 19.946], [7.515, 4.253, 21.813], [1.198, 6.486, 15.698], [2.085, 9.398, 16.093], [3.736, 0.758, 23.203], [4.988, 0.757, 21.618], [7.517, 0.754, 21.817], [1.952, 2.49, 18.208], [4.988, 7.756, 21.616], [3.736, 7.76, 23.2], [3.738, 4.259, 23.204], [9.938, 0.797, 19.609], [8.344, 7.338, 17.919], [4.516, 5.919, 16.308], [1.152, 6.012, 22.097], [9.706, 7.206, 16.28], [5.808, 7.975, 17.747], [6.402, 6.006, 22.102], [7.516, 7.758, 21.815], [4.988, 4.257, 21.62], [10.239, 0.758, 21.617], [0.346, 8.048, 17.794], [10.285, 6.011, 23.57], [1.102, 4.538, 15.24], [3.147, 7.803, 18.048], [0.834, 4.454, 18.396], [2.266, 7.762, 21.808], [2.267, 0.761, 21.811], [3.575, 9.767, 19.552], [6.401, 2.504, 22.103], [7.269, 9.373, 18.017], [1.15, 9.511, 22.098], [8.792, 2.398, 19.538], [4.925, 0.832, 19.348], [10.28, 9.511, 23.572], [1.153, 2.51, 22.1], [2.591, 2.51, 23.628], [9.684, 5.094, 16.237], [8.89, 5.97, 20.002], [8.028, 4.531, 17.788], [7.174, 5.681, 13.248], [5.027, 9.506, 23.57], [8.989, 4.255, 23.2], [5.033, 2.506, 23.576], [5.035, 6.01, 23.576], [7.837, 9.507, 23.635], [2.267, 4.26, 21.813], [5.721, 6.028, 19.534], [9.596, 4.196, 19.626], [10.239, 4.256, 21.614], [1.992, 9.501, 18.169], [1.685, 5.308, 19.154], [4.7, 1.375, 13.785], [4.492, 0.459, 14.724], [4.159, 4.678, 16.778], [7.319, 6.68, 15.638], [2.613, 0.778, 15.454], [8.703, 0.029, 15.504], [5.249, 4.194, 17.556], [8.895, 4.138, 16.811], [6.189, 0.493, 17.862], [0.95, 2.506, 16.05], [3.554, 2.465, 19.42], [0.814, 9.448, 19.967], [7.673, 0.299, 14.676], [10.122, 2.036, 16.012], [3.065, 7.519, 15.693], [8.772, 9.594, 19.368], [6.099, 9.423, 19.92], [3.01, 5.112, 19.223], [0.67, 0.819, 18.054]]}, "structure_after_r2SCAN": {"cell_angstrom": [10.5, 10.5, 29.0], "elements": "Si Si O O O O Si Si O Si Si Si O O Si O O O O O Si Si Si O Si Si O O Si Si O Si O O O O O Si Si O O O O O O O O O O O Si O Si O O O Si O O O Si O O O O O O O O Si Si O O O O O Hf Hf Hf O O O Hf O O O O O Hf O Hf O Hf O O O O Hf O O Hf O Hf Hf Hf O O Hf Hf O Hf O O O O O Hf O O O O O Hf Hf Hf O Hf O Hf O O O O O O Hf O O O O O Hf O Hf B B O B O Lu B O B O O O O O B Lu O O O O", "tags": "11101110100010000010101010011111000100001110011001001010010111100110010111211111121212222121212112221222111211222212111221212112221111222222112111111111111111111111", "positions_angstrom": [[0.51, 1.479, 10.542], [8.17, 1.05, 9.34], [1.836, 5.644, 9.69], [2.651, 1.291, 7.361], [3.67, 7.94, 13.622], [7.532, 10.546, 11.981], [4.194, 8.105, 12.13], [8.625, 1.405, 6.251], [7.125, 8.286, 13.187], [2.862, 2.906, 7.291], [1.826, 6.92, 8.644], [10.411, 3.842, 6.201], [4.949, 6.698, 11.658], [6.499, 3.457, 7.524], [7.624, 4.631, 7.568], [4.256, 3.054, 6.37], [7.015, 5.874, 6.745], [8.949, 10.359, 5.829], [5.281, 9.279, 11.792], [7.37, 8.236, 5.703], [7.223, 1.116, 13.168], [3.783, 0.12, 7.398], [2.15, 4.044, 9.919], [3.461, 9.398, 6.367], [6.87, 9.069, 11.801], [7.291, 8.768, 8.909], [8.755, 1.414, 7.894], [9.246, 7.232, 14.122], [9.583, 3.081, 12.539], [7.669, 3.913, 10.376], [8.27, 2.316, 13.096], [5.775, 5.398, 12.18], [2.096, 7.242, 5.498], [6.136, 8.044, 8.019], [7.091, 1.838, 5.765], [2.346, 4.741, 13.777], [9.135, 4.276, 7.114], [0.604, 6.722, 5.985], [6.324, 7.329, 6.555], [3.176, 3.6, 8.75], [3.422, 2.327, 13.485], [0.218, 1.969, 12.083], [7.448, 2.347, 9.982], [7.843, 4.937, 9.132], [9.776, 2.42, 5.619], [7.418, 8.266, 10.468], [1.512, 8.427, 9.186], [1.421, 3.504, 6.784], [3.222, 7.095, 7.821], [9.015, 3.981, 11.3], [3.409, 7.758, 6.342], [8.639, 8.682, 7.95], [7.671, 6.958, 13.896], [4.869, 7.239, 5.834], [3.011, 8.623, 11.142], [10.0, 7.893, 5.72], [8.78, 8.806, 6.301], [1.683, 0.346, 10.382], [7.026, 10.352, 9.157], [6.282, 4.401, 11.032], [3.354, 3.875, 12.888], [4.806, 4.52, 13.124], [0.949, 2.907, 9.826], [5.224, 0.85, 7.174], [3.758, 9.966, 8.859], [10.23, 3.934, 13.72], [2.882, 3.865, 11.349], [0.204, 5.249, 5.364], [0.657, 6.54, 7.602], [2.522, 9.514, 9.887], [5.748, 2.313, 6.652], [9.601, 0.792, 10.096], [2.91, 0.861, 17.307], [5.718, 2.464, 19.768], [7.521, 2.459, 23.391], [9.704, 0.762, 15.29], [6.338, 6.022, 17.205], [4.528, 4.059, 19.322], [4.368, 7.907, 19.186], [5.723, 1.714, 13.077], [8.412, 9.454, 16.195], [2.271, 5.963, 23.384], [9.516, 7.693, 19.293], [9.963, 2.462, 23.334], [8.929, 2.764, 16.315], [7.523, 5.957, 23.386], [2.264, 9.462, 23.388], [9.916, 7.714, 21.377], [8.668, 7.711, 22.963], [0.592, 2.443, 19.748], [6.081, 9.458, 21.863], [2.789, 3.961, 16.435], [8.668, 0.708, 22.966], [0.703, 6.103, 19.703], [7.194, 4.205, 21.574], [0.995, 6.495, 15.564], [1.864, 9.344, 15.88], [3.415, 0.71, 22.964], [4.667, 0.709, 21.379], [7.196, 0.706, 21.577], [1.687, 2.431, 17.987], [4.667, 7.708, 21.377], [3.415, 7.712, 22.96], [3.417, 4.211, 22.965], [9.653, 0.768, 19.368], [8.095, 7.317, 17.723], [4.349, 5.875, 16.097], [0.831, 5.964, 21.857], [9.514, 7.18, 16.081], [5.562, 7.922, 17.512], [6.081, 5.958, 21.862], [7.195, 7.71, 21.575], [4.667, 4.209, 21.38], [9.918, 0.71, 21.378], [0.102, 8.021, 17.618], [9.964, 5.963, 23.331], [0.982, 4.544, 15.138], [2.899, 7.748, 17.82], [0.654, 4.401, 18.111], [1.945, 7.714, 21.569], [1.946, 0.713, 21.572], [3.3, 9.701, 19.33], [6.08, 2.456, 21.864], [6.996, 9.342, 17.782], [0.828, 9.463, 21.858], [8.535, 2.382, 19.313], [4.617, 0.788, 19.07], [9.959, 9.463, 23.333], [0.832, 2.462, 21.86], [2.27, 2.462, 23.389], [9.505, 5.071, 16.032], [8.605, 5.913, 19.757], [7.816, 4.488, 17.53], [7.131, 5.734, 13.009], [4.706, 9.458, 23.331], [8.668, 4.207, 22.961], [4.712, 2.458, 23.337], [4.714, 5.962, 23.337], [7.516, 9.459, 23.396], [1.946, 4.212, 21.574], [5.499, 5.985, 19.333], [9.364, 4.175, 19.366], [9.918, 4.208, 21.375], [1.726, 9.435, 17.959], [1.456, 5.268, 18.905], [4.527, 1.432, 13.672], [4.266, 0.398, 14.467], [3.984, 4.637, 16.562], [7.194, 6.643, 15.449], [2.397, 0.724, 15.241], [8.504, 0.023, 15.345], [5.054, 4.139, 17.343], [8.706, 4.108, 16.57], [5.904, 0.443, 17.611], [0.774, 2.458, 15.854], [3.279, 2.454, 19.184], [0.526, 9.414, 19.748], [7.44, 0.365, 14.595], [9.944, 1.998, 15.799], [2.892, 7.477, 15.497], [8.484, 9.578, 19.147], [5.814, 9.378, 19.676], [2.787, 5.138, 19.019], [0.424, 0.764, 17.832]]}, "run_times": ["melt and quench of 2 cells with the learned potential PET-MAD, 64 runs (164 atoms): 1,990 to 3,538 s each on 4 vCPUs (AMD EPYC, Intel Xeon).", "r²SCAN relaxation, 128 runs (164 atoms): 103 to 1,039 s each on 16 vCPUs (AMD EPYC, Intel Xeon).", "HSE06 single point, 4 runs (164 atoms): 439 to 869 s each on 16 vCPUs (AMD EPYC, Intel Xeon)."]}